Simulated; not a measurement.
{"formula": "RbMnHP3O10", "space_group": "C2/c", "property": "refractive index and optical absorption", "method": {"name": "r²SCAN+U by independent particles, moved to HSE06's gap, without excitons, local fields, phonons or spin–orbit coupling", "program": "dft", "known_error": "We have no test on magnets, and in our tests on 54 other crystals with direct gaps over 1.2 eV, it missed the refractive index measured below the gap by 3% on average."}, "notes": ["The onsets share the error of HSE06's gap. In our tests on 44 magnetic insulators of 3d metals, HSE06 missed the measured gap, mostly an edge of absorption, by 0.7 eV on average, and was usually too wide.", "The remaining notes are on the crystal's structure and ground state.", "In our tests on oxides, the gap in r²SCAN with a U missed measured ones by 0.5 eV on average, and was about as often too wide as too narrow.", "r²SCAN+U can choose the wrong magnetic order, or give one to a crystal that really has none."], "caution": "Some of these results are doubtful; see the notes after them.", "values": {"refractive_index_at_long_wavelengths": 1.61, "electronic_permittivity": 2.59, "refractive_index_at_589_nm": 1.64, "refractive_index_at_589_nm_by_polarisation": {"nearly perpendicular to the bc plane": 1.56, "along b": 1.67, "at 5° from c": 1.69}, "birefringence_at_long_wavelengths": 0.1, "birefringence_at_589_nm": 0.132, "abbe_number": null, "onset_of_direct_absorption_at_1_per_μm_eV": 3.03, "onset_above_band_gap_eV": 0.41, "onset_of_direct_absorption_at_10_per_μm_eV": 6.5, "direct_absorption_at_589_nm_per_μm": 0, "efficiency_of_an_ideal_solar_cell_0.5_μm_thick_by_direct_absorption_percent": 4.4}, "structure": {"cell": {"a": 12.243, "b": 8.357, "c": 9.127, "beta": 109.05}, "sites": [["Rb", "4e", 0, 0.0572, 0.25], ["Mn", "4c", 0.25, 0.25, 0], ["H", "4d", 0.25, 0.25, 0.5], ["P", "4e", 0, 0.6292, 0.25], ["P", "8f", 0.2067, 0.4368, 0.2942], ["O", "8f", 0.066, 0.2801, 0.892], ["O", "8f", 0.0839, 0.488, 0.6984], ["O", "8f", 0.179, 0.2995, 0.3855], ["O", "8f", 0.2168, 0.0662, 0.1047], ["O", "8f", 0.2383, 0.1122, 0.8247]], "relaxed_in": "r²SCAN+U (U = 1.7 eV on Mn)", "starting_structure": "a calculated one from the Materials Project"}, "ground_state": {"method": "r²SCAN+U", "program": "dft", "energy_above_hull_meV_per_atom": 0, "magnetic_order": "ferromagnetic", "kind_of_order_is_decided_in_this_method": false}, "notes_on_the_results": {"notes": ["Every transition is moved up by 1.62 eV, which makes the least direct gap 2.63 eV, as in HSE06. That is also its band gap, to within 0.02 eV.", "The transition across r²SCAN+U's least direct gap, at Γ, is forbidden or nearly so: its Kane energy 2|p|²/m is under 0.01 eV. No transition at that point up to 3.0 eV higher has a mean Kane energy of 1 eV.", "Direct absorption that is under 1 per μm, but can still matter in a thick piece, begins at the least direct gap of 2.63 eV.", "Some polarisation reaches 1 per μm at 3.01 eV, and at 6.62 eV all of them do, a spread of 3.61 eV. The first polarisation lies along b and the last nearly perpendicular to the bc plane, 90° apart.", "Up to 10 eV, the mean ε₂, smoothed, has peaks of 0.53 at 3.5 eV, 0.52 at 5.2 eV, 0.68 at 6.6 eV and 0.88 at 8.3 eV.", "The mean index rises by 0.0336 from 656 to 486 nm, for an Abbe number of 19.1, which doesn't count, since the crystal absorbs at or near those wavelengths.", "Sunlight (AM1.5G) offers 4.8 mA/cm² above the band gap of 2.62 eV, of which a film 500 nm thick on a mirror, with no reflection at its front, absorbs 2.1. With only the radiative loss of a perfect absorber with that gap, a film's efficiency would be 4.4%. That is as uncertain as the absorption near the edge.", "The shift exceeds the gap that it corrects, so the strength of the absorption near the edge is uncertain. Where that absorption is strong, the index is uncertain too, even at long wavelengths. In a magnet one shift for all transitions is crude, and those within an ion's own shell, which colour many such crystals, are missing.", "The remaining notes are on the crystal's structure and ground state.", "The magnetic order is undecided, since the lowest states are too close to rank with confidence."]}, "run_times": {"this_property": ["HSE06 single point with band energies (32 atoms, 18 k-points, bands at 6 k-points, spin-polarised): 95 s on 16 vCPUs (AMD EPYC).", "r²SCAN+U single point with independent-particle optics, 2 runs (32 atoms, 96 k-points, spin-polarised): 66 s (1 k-point for the optics, 51 empty bands) and 23 min (105 empty bands) on 16 vCPUs (AMD EPYC).", "Together these used 6.9 vCPU-hours."]}}